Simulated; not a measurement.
{"title": "Infrared bands before and after a step. Br* + H* → HBr(g), at neighbouring atoms of two dimers in one row (Ge–Br and Ge–H) on otherwise H-covered Si(001)-2×1", "sort": "recombinative desorption", "process": "epitaxy on Si from the vapour, or its doping, pretreatment or contamination", "equation": "Br* + H* → HBr(g)", "surface": "H-covered Si(001)-2×1: rows of dimers, eight to a cell. Each dangling bond bears H, except at the reacting site. The site is neighbouring atoms of two dimers in one row (Ge and Ge), of which the first bears Br and the second H. In the equation, * marks a group on the surface.", "series": [{"series": "recombinative desorption, as the reaction changes (crystal: Si; face: (001)-2×1; cover of the other sites: H; site: neighbouring atoms of two dimers in one row; site's atoms: Ge and Ge)", "what_changes": "the reaction", "here": "Br* + H* → HBr(g), at neighbouring atoms of two dimers in one row (Ge–Br and Ge–H)"}, {"series": "recombinative desorption, as the site's atoms change (reaction: Br* + H* → HBr(g); crystal: Si; face: (001)-2×1; cover of the other sites: H; site: neighbouring atoms of two dimers in one row)", "what_changes": "the site's atoms", "here": "at neighbouring atoms of two dimers in one row (Ge–Br and Ge–H)"}, {"series": "recombinative desorption, as the site changes (reaction: Br* + H* → HBr(g); crystal: Si; face: (001)-2×1; cover of the other sites: H; site's atoms: Ge and Ge)", "what_changes": "the site", "here": "at neighbouring atoms of two dimers in one row (Ge–Br and Ge–H)"}, {"series": "recombinative desorption, as the cover of the other sites changes (reaction: Br* + H* → HBr(g); crystal: Si; face: (001)-2×1; at neighbouring atoms of two dimers in one row (Ge–Br and Ge–H))", "what_changes": "the cover of the other sites", "here": "H"}], "method": {"structures": "The slab has 7 atomic layers, and was built at the bulk's r²SCAN+rVV10 lattice constants. Its lowest two layers are held, as is the underside's ending of H. The top's reconstruction and cover were chosen, and weren't tested against others. A learned potential (or in a few steps a rule) proposed the step's product, and r²SCAN+rVV10 in our DFT code relaxed it and the surface before the step. Lower forms may exist. The periodic cell is 15.37 by 15.37 Å at 90°, with about 10 Å of vacuum along z. For this record each method relaxed all but the 64 held atoms again, in that same cell, by our quasi-Newton optimiser on VASP's forces, to 0.015 eV/Å unless a doubt says otherwise.", "dft": "Plane-wave PAW DFT in VASP 6.6.1, with a cutoff of 520 eV, the single k-point (0.25, 0.25), Gaussian smearing of 0.02 eV, a dipole correction, and no spin unless a note says so. A value is r²SCAN+rVV10's unless it names another method.", "vibrations": "Each method's force constants are from central differences of its forces, at ±0.03 Å, or ±0.015 Å for an H on C, N, O, F or another H. Only the atoms whose positions are listed move: the added and the reacting groups, some other groups whose bond to H the step stretches, shortens or turns, and some of the atoms that hold them. The others are held in place, and atoms that a translation of the slab relates share their constants.", "bands": "A band gathers nearby modes with one assignment, and gives their summed intensity and their mean wavenumber, weighted by the intensities of r²SCAN+rVV10's modes. Another method's modes, and those with every moving H replaced by D, are matched by overlap, and left out where that is poor. Modes under 300 cm⁻¹ aren't given, nor the slab's own, nor most that are dark because like groups move out of phase. A band's coupling is the kinetic energy that the held neighbours would have as free masses, as a share of its own. It's stated from 4%, where the band is less sure, and the band is left out from 8%, or from 30% for a ligand's own motion. Some that are given still lie among the slab's own phonons, and would mix with them.", "assignments": "Our code makes the assignments, by each bond's share of the potential energy and the bends' kinetic energies. Shares are rough for bends, and for bonds in a ring or a bridge, so a name with a share under half is unsure too. “On” lists a group's bonded neighbours, and a dash says nothing of a bond's order. A force constant is the Cartesian one between the bond's two atoms, along the bond, and not a valence one.", "intensities": "An intensity is the usual double-harmonic one, per mole of cells, for only the named directions of the field. The normal one is from the slope of the whole cell's dipole, so it includes the slab's screening, and is that for a field in the vacuum. That slope is found from the forces in fields of ±0.1 V/Å. The in-plane one sums both directions, from PBEsol's Born charges by perturbation theory, with no dipole correction. These are rough on so few k-points, and what their sum misses zero by is taken off the slab's own heavy atoms. ", "anharmonicity": "“With anharmonicity” is an estimate for stretches of H, which takes each bond as a Morse oscillator whose exponent is from DFT's forces at ±0.06 Å, with one exponent for all of a carbon's H. It's rough for hydrogen-bonded groups."}, "known_errors": ["Against 31 measured bands of groups on semiconductors, r²SCAN+rVV10's wavenumbers (with anharmonicity for stretches of H, and otherwise harmonic) are a median 0.6% off, or 12 cm⁻¹, with 12 too high. 30 are within 6%, and the worst is 7% off. Of 23 differences of 20 cm⁻¹ or more between like bands, 23 have the right sign, and their median error is 30%. That passed our marks, which were a median of 2.5%, nine in ten within 6%, four signs in five, and differences to 50%.", "Intensities weren't checked on surfaces. In 21 measured bands of 8 small gases, r²SCAN+rVV10's are a median 18% off, and lie between 0.7 and 1.6 times the measured ones, which are themselves unsure by 10 to 20%.", "On 10 structures, letting one more shell of atoms move moved the bands above 1200 cm⁻¹ by a median of under 0.1% (at most 0.9%), and moved or split the lower ones by a median 0.7% (at most 7.4%). The former's intensities of over 10 km/mol changed by a median of under 1% (at most 87%).", "On 10 structures, a cutoff of 800 eV with finer grids (or on a metal a finer k-mesh and semicore shells) moved the bands above 1200 cm⁻¹ by a median 0.4% (at most 0.9%), and moved or split the lower ones by a median 0.2% (at most 2.1%). The former's intensities of over 10 km/mol changed by a median 3% (at most 25%).", "Wavenumbers are unscaled, and are for this one structure at rest, with its periodic images moving in phase. Overtones, Fermi resonances, line widths, temperature, other conformers and sites, and coupling to groups that are held are all left out."], "before_the_step": {"moving_atoms": "Ge₂HBr", "modes_given": "3 of 12", "bands": [{"assignment": "Ge–H stretch of GeH on three Si", "at": "Ge15", "modes": 1, "harmonic_per_cm": {"r²SCAN+rVV10": 2089, "rev-vdW-DF2": 2000, "PBEsol": 2028}, "with_anharmonicity_per_cm": 2009, "harmonic_with_D_per_cm": 1487, "normal_intensity_km_per_mol": {"r²SCAN+rVV10": 18, "rev-vdW-DF2": 17, "PBEsol": 14}, "in_plane_intensity_km_per_mol": {"PBEsol": 30}, "bond_Å": {"r²SCAN+rVV10": 1.535, "rev-vdW-DF2": 1.55, "PBEsol": 1.543}, "force_constant_eV_per_Å2": 15.4}, {"assignment": "bend of GeH on three Si", "at": "Ge15", "modes": 2, "harmonic_per_cm": {"r²SCAN+rVV10": 561, "rev-vdW-DF2": 535, "PBEsol": 535}, "harmonic_with_D_per_cm": 400, "normal_intensity_km_per_mol": {"r²SCAN+rVV10": 0.1, "rev-vdW-DF2": 0.1, "PBEsol": 0.1}, "in_plane_intensity_km_per_mol": {"PBEsol": 550}}], "agreement": "rev-vdW-DF2's wavenumbers lie a mean 4.4% below r²SCAN+rVV10's. PBEsol's wavenumbers lie a mean 3.8% below r²SCAN+rVV10's.", "positions_Å": "Ge11 8.41 7.68 13.69; Ge15 8.40 11.55 13.78; H159 7.84 11.53 15.21; Br160 7.52 7.68 15.86"}, "difference_spectrum": {"about": "r²SCAN+rVV10's harmonic spectrum of the moving groups alone, after the step less before, for a field along the normal, with Gaussian lines 20 cm⁻¹ wide at half height. These are its largest peaks above 950 cm⁻¹ that come from the bands given, each as the km/mol of one line of the same height. A band that only shifts makes a loss beside a gain, though one of the two can be too low or too weak to be listed. Gases aren't included. Nor are any groups that were held, whose intensities can change by as much or more, as an adsorbate screens or turns them.", "peaks": [{"per_cm": 2089, "loss": 18, "mostly": "Ge–H stretch of GeH on three Si"}]}, "notes": ["No bands were calculated after the step, where the reacting site has only bare atoms."], "run_times": ["r²SCAN+rVV10 relaxation in VASP, after a rough warm-up in PBEsol (160 atoms): 1,137 s on 32 vCPUs (AMD EPYC).", "r²SCAN+rVV10 force constants and dipole derivatives by finite differences in VASP, after a rough warm-up in PBEsol (160 atoms): 10,729 s on 32 vCPUs (AMD EPYC).", "r²SCAN+rVV10 forces in two fields along the normal in VASP, after a rough warm-up in PBEsol (160 atoms): 1,832 s on 32 vCPUs (AMD EPYC).", "rev-vdW-DF2 relaxation in VASP, after a rough warm-up in PBEsol (160 atoms): 1,643 s on 16 vCPUs (AMD EPYC).", "rev-vdW-DF2 force constants and dipole derivatives by finite differences in VASP, after a rough warm-up in PBEsol (160 atoms): 9,658 s on 16 vCPUs (AMD EPYC).", "rev-vdW-DF2 forces in two fields along the normal in VASP, after a rough warm-up in PBEsol (160 atoms): 1,134 s on 16 vCPUs (AMD EPYC).", "PBEsol relaxation in VASP, after a rough warm-up in PBEsol (160 atoms): 740 s on 16 vCPUs (AMD EPYC).", "PBEsol force constants and dipole derivatives by finite differences in VASP, after a rough warm-up in PBEsol (160 atoms): 4,903 s on 16 vCPUs (AMD EPYC).", "PBEsol Born charges by perturbation theory in VASP, after a rough warm-up in PBEsol (160 atoms): 4,875 s on 16 vCPUs (AMD EPYC).", "PBEsol forces in two fields along the normal in VASP, after a rough warm-up in PBEsol (160 atoms): 929 s on 16 vCPUs (AMD EPYC)."]}